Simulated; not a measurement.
{"formula": "Sc2MgIn3", "space_group": "Cmmm", "property": "relaxed structure and formation energy", "method": {"name": "r²SCAN", "program": "dft", "known_error": "On alloys and other crystals with few anions or none in our tests, it missed measured formation enthalpies by 0.05 eV per atom and volumes by 1.5% on average. Its competing phases and elements may have used any of our builds. Put on one zero, their energies agreed within 0.13 meV per atom in nine of ten, but about one magnetic run in fifty ended in another state."}, "notes": ["A learned potential took the relaxation's first steps, and DFT finished it. No distortion of lower symmetry was looked for, except any that an order of spins or orbitals brings, so the crystal may be unstable against one.", "The hull is built from a list of measured and predicted phases of these elements, in the same method. Most of those were relaxed by a learned potential and then loosely by DFT, which in a few left the potential's cell as it was.", "In our tests the cohesive energies of 22 transition metals missed by 0.4 eV per atom on average, and a compound carries its elements' errors in proportion.", "The states at the Fermi level are averaged over about 0.1 eV.", "A label such as In1 counts that element's sites, in the structure's order.", "The formation energy is relative to hcp Sc (ferromagnetic in r²SCAN, unlike the real metal; the moments lower that metal by about 40 meV per Sc atom), hcp Mg and tetragonal In.", "Our list of phases has no other structure of this formula, so none was compared."], "structure": {"cell": {"a": 4.312, "b": 13.918, "c": 4.442}, "sites": [["Sc", "4i", 0, 0.34, 0], ["Mg", "2c", 0.5, 0, 0.5], ["In", "2a", 0, 0, 0], ["In", "4j", 0, 0.1696, 0.5]], "relaxed_in": "r²SCAN", "before_relaxation": {"source": "a calculated one from the Alexandria database", "space_group": "Cmmm", "cell": {"a": 4.303, "b": 13.968, "c": 4.493}, "sites": [["Sc", "4i", 0, 0.3396, 0], ["Mg", "2c", 0.5, 0, 0.5], ["In", "2a", 0, 0, 0], ["In", "4j", 0, 0.1692, 0.5]]}}, "values": {"formation_energy_eV_per_atom": -0.439, "energy_above_hull_meV_per_atom": 39, "cohesive_energy_eV_per_atom": 3.27, "band_gap_eV": 0.0, "states_at_fermi_level_per_eV_per_atom": 0.61, "unenhanced_sommerfeld_coefficient_mJ_per_K2_per_mol_of_atoms": 1.45, "density_g_per_cm3": 5.71, "volume_Å3_per_atom": 22.22, "magnetic_order": "none", "dimensions_of_bonding": 3, "is_polar": false, "nearest_neighbours_Å": {"Mg–In": 3.1, "Sc–In": 3.1}, "neighbours": {"Sc": "8 In (6 at 3.10 and 2 at 3.25 Å), 2 Mg at 3.14 Å and 2 Sc at 3.31 Å [cuboctahedron]", "Mg": "8 In (4 at 3.10 and 4 at 3.20 Å) and 4 Sc at 3.14 Å [cuboctahedron]", "In1": "4 Mg at 3.10 Å, 4 Sc at 3.10 Å and 4 In at 3.24 Å [cuboctahedron]", "In2": "6 Sc (4 at 3.10 and 2 at 3.25 Å), 4 In (2 at 3.11 and 2 at 3.24 Å) and 2 Mg at 3.20 Å [cuboctahedron]"}, "lowest_mixture_of_other_formulas": [{"formula": "ScMgIn2", "space_group": "P4/mmm", "share_of_atoms": 0.667, "formation_energy_eV_per_atom": -0.439, "structure_is_from": "Alexandria"}, {"formula": "ScIn", "space_group": "P4/mmm", "share_of_atoms": 0.333, "formation_energy_eV_per_atom": -0.556, "structure_is_from": "the Materials Project"}], "energy_above_that_mixture_meV_per_atom": 39}, "notes_on_the_results": {"notes": ["The relaxed crystal is itself among the listed phases, one from Alexandria.", "No lower state came from starting with parallel or opposed spins."]}, "run_times": {"relaxation_and_ground_state": ["The learned potential PET-MAD, first guess at the structure, which DFT may not use (6 atoms): 10 s on 4 vCPUs (AMD EPYC).", "r²SCAN single point, 12 runs: from 9 s (6 atoms, 72 k-points, spin-polarised) to 23 s (12 atoms, 120 k-points, spin-polarised, light settings) on 4 vCPUs (AMD EPYC), summing to 3.1 min.", "r²SCAN single point (12 atoms, 144 k-points, spin-polarised, light settings): 10 s on 16 vCPUs (AMD EPYC).", "r²SCAN relaxation (6 atoms, 270 k-points, 6 steps): 20 s on 4 vCPUs (AMD EPYC).", "r²SCAN single point with band energies (6 atoms, 336 k-points, bands at 286 k-points): 8 s on 16 vCPUs (AMD EPYC).", "Together these used 19 vCPU-minutes."]}}